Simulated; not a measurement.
{"formula": "La6As2Te3Se", "space_group": "C2/m", "property": "electric field gradients and quadrupole couplings", "method": {"name": "r²SCAN+rVV10", "program": "dft", "known_error": "In our tests on 74 crystals, 83 quadrupole couplings of various elements lay typically 10% from the measured ones, and within 25% four times in five, though small ones can be far off."}, "notes": ["The gradients are for atoms at rest. Vzz is the tensor's principal value of largest size. A coupling is the size of eQVzz/h, for the isotope's tabulated quadrupole moment Q (Stone, IAEA, INDC(NDS)-0833, 2021). A site's number counts its element's sites in the structure's order.", "Spin–orbit coupling is left out, which can move the gradients at and beside Te. In our tests it moved some heavy elements' by next to nothing, and Bi's in Bi₂Se₃ by over half."], "caution": "Some of these results are doubtful; see the notes after them.", "structure": {"cell": {"a": 19.546, "b": 4.417, "c": 8.999, "beta": 104.73}, "sites": [["La", "4i", 0.1625, 0, 0.6008], ["La", "4i", 0.1732, 0, 0.068], ["La", "4i", 0.4929, 0, 0.262], ["As", "4i", 0.3336, 0, 0.1673], ["Te", "2a", 0, 0, 0], ["Te", "4i", 0.3342, 0, 0.6666], ["Se", "2c", 0, 0, 0.5]], "relaxed_in": "r²SCAN+rVV10", "starting_structure": "a calculated one from the Alexandria database"}, "values": {"sites": {"La1": {"Vzz_1e21_V_per_m2": 3.8, "asymmetry": 0.11, "isotope": "139La", "quadrupole_coupling_size_MHz": 18.9, "highest_NQR_line_MHz": 4.05}, "La2": {"Vzz_1e21_V_per_m2": 0.51, "asymmetry": 0.26, "isotope": "139La", "quadrupole_coupling_size_MHz": 2.53, "highest_NQR_line_MHz": 0.539}, "La3": {"Vzz_1e21_V_per_m2": -3.66, "asymmetry": 0.02, "isotope": "139La", "quadrupole_coupling_size_MHz": 18.2, "highest_NQR_line_MHz": 3.91}, "As": {"Vzz_1e21_V_per_m2": 0.76, "asymmetry": 0.33, "Vzz_axis": "at 63° to its shortest bond (to La)", "isotope": "75As", "quadrupole_coupling_size_MHz": 5.75, "highest_NQR_line_MHz": 2.93}, "Te1": {"Vzz_1e21_V_per_m2": 1.5, "asymmetry": 0.01}, "Te2": {"Vzz_1e21_V_per_m2": 1.0, "asymmetry": 0.43}, "Se": {"Vzz_1e21_V_per_m2": -0.36, "asymmetry": 0.31}}}, "ground_state": {"method": "r²SCAN+rVV10", "program": "dft", "energy_above_hull_meV_per_atom": 2, "magnetic_order": "none"}, "notes_on_the_results": {"notes": ["At As, a coarser mesh of k-points changes the gradient by 6%.", "By Löwdin's projections, As's p orbital along the axis of Vzz holds 1.32 electrons, and the two across it 1.30 each on average. These counts move charge from anions to cations, so they compare only between sites with like neighbours, and to about 0.03 electron. In our tests an imbalance of under 0.2 electron followed the gradient poorly.", "At La1, La2, La3, Te1, Te2 and Se, a coarser mesh of k-points may change the gradient by up to a quarter, or by 0.04 × 10²¹ V/m² where it is small."]}, "run_times": {"this_property": ["r²SCAN+rVV10 single point with electric field gradients, 2 runs (12 atoms): 20 s (288 k-points) and 37 s (525 k-points) on 16 vCPUs (AMD EPYC).", "r²SCAN+rVV10 single point (12 atoms, 288 k-points): 30 s on 16 vCPUs (AMD EPYC).", "Together these used 23 vCPU-minutes."]}}